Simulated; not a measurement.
{"formula": "Ac2SiCl2", "space_group": "P-3m1", "property": "relaxed structure and formation energy", "method": {"name": "r²SCAN+rVV10", "program": "dft", "known_error": "On compounds with a large volume per atom in our tests, it missed measured formation enthalpies by 0.06 eV per atom and volumes by 1.7% on average."}, "notes": ["The values with spin–orbit coupling rest on a further run, with no atom moved. All the others leave it out.", "The hull is built from a list of measured and predicted phases of these elements, in the same method. Most of those were relaxed by a learned potential and then loosely by DFT, which in a few left the potential's cell as it was.", "The formation energy is relative to fcc Ac, diamond Si and Cl₂ molecules.", "Our list of phases has no other structure of this formula, so none was compared.", "Actinium has no stable isotope, so this crystal is radioactive."], "caution": "Some of these results are doubtful; see the notes after them.", "values": {"formation_energy_eV_per_atom": -1.909, "energy_above_hull_meV_per_atom": 0, "cohesive_energy_eV_per_atom": 4.93, "band_gap_eV": 0.78, "gap_is_direct": false, "least_direct_gap_eV": 0.81, "density_g_per_cm3": 5.86, "volume_Å3_per_atom": 31.37, "magnetic_order": "none", "formation_energy_with_spin_orbit_eV_per_atom": -1.902, "band_gap_with_spin_orbit_eV": 0.71, "least_direct_gap_with_spin_orbit_eV": 0.71, "dimensions_of_bonding": 3, "is_polar": false, "nearest_neighbours_Å": {"Ac–Cl": 3.07, "Ac–Si": 3.21}, "neighbours": {"Ac": "4 Cl (3 at 3.07 and 1 at 3.33 Å) and 3 Si at 3.21 Å [AcCl₄, all to one side, with angles of 62 and 100°]", "Si": "6 Ac at 3.21 Å [octahedron, angles 86 to 94°]", "Cl": "4 Ac (3 at 3.07 and 1 at 3.33 Å)"}, "lowest_mixture_of_other_formulas": [{"formula": "Ac2SiCl", "space_group": "R-3m", "share_of_atoms": 0.5, "formation_energy_eV_per_atom": -1.416, "structure_is_from": "Alexandria"}, {"formula": "AcCl3", "space_group": "P6_3/m", "share_of_atoms": 0.3, "formation_energy_eV_per_atom": -2.962, "structure_is_from": "the Materials Project"}, {"formula": "Ac3Si3Cl2", "space_group": "C2/m", "share_of_atoms": 0.2, "formation_energy_eV_per_atom": -1.476, "structure_is_by_analogy": true}], "energy_above_that_mixture_meV_per_atom": -17}, "structure": {"cell": {"a": 4.705, "c": 8.183}, "sites": [["Ac", "2d", "1/3", "2/3", 0.2096], ["Si", "1a", 0, 0, 0], ["Cl", "2d", "1/3", "2/3", 0.6167]], "relaxed_in": "r²SCAN+rVV10", "before_relaxation": {"source": "a calculated one from the Alexandria database", "space_group": "P-3m1", "cell": {"a": 4.597, "c": 9.253}, "sites": [["Ac", "2d", "1/3", "2/3", 0.1891], ["Si", "1a", 0, 0, 0], ["Cl", "2d", "1/3", "2/3", 0.6435]]}}, "notes_on_the_results": {"notes": ["DFT reaches this structure both by itself and after a learned potential has taken the relaxation's first steps. No distortion of lower symmetry was looked for, except any that an order of spins or orbitals brings, so the crystal may be unstable against one.", "Through its 4 Cl, Ac shares edges with 3 Ac, and corners with 6 Ac (Ac–Cl–Ac 100°). That count leaves out Si.", "The crystal's strongest bonds, judged by their lengths, formed layers before its relaxation, and now form a three-dimensional network. A bond that joins them, Ac–Cl, has shortened from 4.20 to 3.33 Å.", "No moments survive from a start with parallel spins.", "The band gap is indirect, from a point near k = (0.07, 0, 0.26) to M. The least direct gap lies at M. Here k is in the reciprocal axes of the conventional cell.", "At its size, the gap in r²SCAN+rVV10 is typically 20 to 40% too narrow, by our tests, and can be under half the real one."]}, "run_times": {"relaxation_and_ground_state": ["The learned potential PET-MAD, first guess at the structure, which DFT may not use (5 atoms): 11 s on 4 vCPUs (Intel Xeon).", "r²SCAN+rVV10 single point, 5 runs (5 atoms): from 9 s (81 k-points) to 28 s (75 k-points, spin-polarised) on 4 vCPUs, summing to 84 s.", "r²SCAN+rVV10 relaxation, 4 runs (5 atoms): from 9 s (75 k-points, 2 steps) to 1.7 min (196 k-points, 13 steps) on 4 vCPUs (AMD EPYC), summing to 2.9 min.", "r²SCAN+rVV10 single point with band energies, 2 runs (5 atoms, 196 k-points): 11 s (bands at 21 k-points) and 17 s (bands at 118 k-points) on 4 vCPUs (AMD EPYC).", "r²SCAN+rVV10+SOC single point with band energies (5 atoms, 81 k-points, bands at 8 k-points): 33 s on 4 vCPUs (AMD EPYC).", "Together these used 22 vCPU-minutes."]}}